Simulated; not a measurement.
{"formula": "Lu8CoIn3", "space_group": "P6_3mc", "property": "magnetic ground state among collinear orders", "method": {"name": "r²SCAN", "program": "dft", "known_error": "On metals of V to Ni other than oxides and halides in our tests, it told rightly whether a magnet has a net moment or is an antiferromagnet in 82 of 96, made strong magnets' net moments 14% too large on average, and gave moments to 13 of 22 that have no magnetic order. Its competing phases and elements may have used any of our builds. Put on one zero, their energies agreed within 0.13 meV per atom in nine of ten, but about one magnetic run in fifty ended in another state."}, "notes": ["The moments are spins alone, and a site's is that within a sphere whose radius is about 0.4 of its atom's shortest bond.", "Plain r²SCAN's moments in the antiferromagnetic metals that we tested were about right where the measured ones are large, but 1 to 2 μB too high where those are about 2 μB or less. Plain r²SCAN also gives moments, small or large, to many metals that have no magnetic order."], "caution": "Some of these results are doubtful; see the notes after them.", "values": {"magnetic_order": "antiferromagnetic", "kind_of_order_is_decided_in_this_method": false, "net_moment_μB_per_formula_unit": 0.0, "site_moments_μB": {"Co": [0.46, -0.46]}, "list_of_orders": [{"order": "the ground state's order (spins opposed in half of the Co–Co pairs at 6.74 Å)", "energy_meV_per_magnetic_atom": -1.0}, {"order": "spins opposed in all of the Co–Co pairs at 6.74 Å", "energy_meV_per_magnetic_atom": -0.5}, {"order": "spins opposed in 2/3 of the Co–Co pairs at 6.74 Å (0.3 μB on Co)", "energy_meV_per_magnetic_atom": -0.2}, {"order": "parallel spins on Co (0.3 μB on Co)", "energy_meV_per_magnetic_atom": 0}]}, "structure": {"cell": {"a": 10.062, "c": 6.828}, "sites": [["Lu", "2a", 0, 0, 0], ["Lu", "2b", "1/3", "2/3", 0.0982], ["Lu", "6c", 0.179, 0.821, 0.7793], ["Lu", "6c", 0.4657, 0.5343, 0.4874], ["Co", "2b", "1/3", "2/3", 0.712], ["In", "6c", 0.1628, 0.8372, 0.2403]], "relaxed_in": "r²SCAN", "starting_structure": "a calculated one from the Materials Project"}, "ground_state": {"method": "r²SCAN", "program": "dft", "energy_above_hull_meV_per_atom": 0}, "notes_on_the_results": {"notes": ["By their coarse meshes of k-points, the list's energies can be several meV off.", "The magnetic order is undecided, since the lowest states are too close to rank with confidence. The values are for one of them. Spins are opposed in half of the Co–Co pairs at 6.74 Å and in all at 6.83 Å. The spins form (001) layers 3.4 Å apart, two up and two down. DFT often gives a metal weak moments that the real one lacks, so this one's may not be real.", "This is the lowest state found from six collinear starts. The list's distances and energies, per Co, are from rougher runs with fewer k-points, on the structure relaxed from parallel spins. With the full k-points, and relaxed only where that promised a gain, this state lies 1.0 meV per Co below the state whose large Co spins are parallel. Relaxing this order promised next to no gain, so its structure is the one to which the parallel start relaxed. The list leaves out further states, from 0.0 up."]}}